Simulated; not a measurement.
{"formula": "Co4RhIr", "space_group": "Immm", "property": "optical response and colour of a metal", "method": {"name": "r²SCAN", "program": "dft", "known_error": "In our tests on 21 metals, its reflectance near 633 nm missed the measured one by 4 percentage points in the median, but by 19 to 28 in copper, TiN and AuAl₂, and in an earlier test by 38 in VN."}, "notes": ["The spectrum is that of independent particles, without local fields or spin–orbit coupling. The free electrons' damping isn't calculated, but taken as 0.1 eV. The transitions between bands are smeared by 0.1 eV, and their lifetimes, which would smooth peaks and dips, are left out.", "A reflectance is a flat surface's at normal incidence, and the colour is that of its mirror reflection in daylight. They and ε are means over polarisations. The film is free-standing and has that mean ε, and the sunlight is AM1.5G. The sphere is far smaller than the wavelength, and a value for a range is a mean over photon energy.", "These are the figures of the magnetic order that is given, and can change much with that order. The plasma energy and colour can be far off if the moments are false.", "The lowest plasmon is taken as the first energy at which ε₁ rises through zero with an ε₂ under 2, or under 5 if that zero is sharp.", "The remaining notes are on the crystal's structure and ground state.", "r²SCAN puts the magnetic metals Cr, Fe and Co too low in energy beside many of their compounds, so one that has been made can seem unstable, most of all where that element is among its competing phases.", "The magnetic orders were compared without spin–orbit coupling, which is strong on Rh and Ir, and can change which is lowest.", "r²SCAN can give a metal moments that are too large, or that the real one lacks, and can choose the wrong order."], "structure": {"cell": {"a": 4.045, "b": 5.149, "c": 7.002}, "sites": [["Co", "8l", 0, 0.2493, 0.3333], ["Rh", "2a", 0, 0, 0], ["Ir", "2d", 0.5, 0, 0.5]], "relaxed_in": "r²SCAN", "starting_structure": "a calculated one from the Alexandria database"}, "values": {"unscreened_plasma_energy_of_free_electrons_eV": 5.16, "least_unscreened_plasma_energy_over_polarisations_eV": 4.59, "polarisation_of_plasmon_and_onset": "along b", "lowest_plasmon_eV": null, "interband_onset_eV": null, "reflectance_percent": {"450 nm": 65, "550 nm": 67, "633 nm": 67, "650 nm": 67}, "permittivity_at_633_nm": {"ε1": -8.5, "ε2": 39}, "interband_ε2": {"0.5 eV": 28, "0.75 eV": 54, "1 eV": 52, "1.25 eV": 47, "1.5 eV": 43, "2 eV": 37, "3 eV": 19, "5 eV": 5.8}, "plasmonic_quality_−ε1/ε2_at_633_nm": 0.22, "colour_CIELAB": {"L*": 85, "a*": -1, "b*": 1, "C*": 1}, "sunlight_absorbed_by_an_opaque_piece_percent": 33, "daylight_through_a_10_nm_film_percent": 12, "width_of_hyperbolic_range_eV": 0.0, "absorption_of_a_small_sphere_in_water_um2_per_um3": {"400 to 700 nm": 9.5, "700 to 1350 nm": 3.1}, "mean_interband_ε2_from_800_to_2500_nm": 47}, "ground_state": {"method": "r²SCAN", "program": "dft", "energy_above_hull_meV_per_atom": 40, "magnetic_order": "ferromagnetic"}, "notes_on_the_results": {"notes": ["The free electrons' plasma energy is 5.16 eV (4.6 along a, 6.0 along b and 4.7 along c). The plasmon is given for light polarised along b, where the crystal conducts best. That polarisation's ε₁ first rises through zero at 8.84 eV, but with an ε₂ of 2.8 that is too damped to count as a plasmon. With such a loss a zero counts only if its width is under a fifth of its energy, and this one's width is 3.76 eV. That polarisation has no plasmon up to 24 eV.", "Up to 8 eV, the mean ε₂ of the transitions between bands has a local peak of 52 at 0.9 eV. For light polarised along b, the ε₂ of the transitions between bands is already over 1 at 0.3 eV, the lowest energy that is looked at, so no onset is given.", "At 633 nm, depending on the polarisation, it reflects 70% along a, 61% along b and 70% along c, a contrast of 9 points.", "The absorption of a small sphere of it in water has no strong, clear peak between 0.5 and 5 eV, but rises to 85 μm² per μm³ by 5 eV. The sphere's plasmon needs ε₁ near −3.5 and a small ε₂.", "From 0.52 eV to 1.71 eV, ε₁ is negative for one polarisation and positive for another. But to count as hyperbolic it has to be larger in size than ε₂ in both, and no such range is 0.05 eV wide. Within that stretch it comes nearest at 0.63 eV, where ε is 25 + 57i along a, −63 + 45i along b and 29 + 57i along c."]}, "run_times": {"this_property": ["r²SCAN single point with independent-particle optics (6 atoms, 1,152 k-points, 576-point k-mesh for the optics, 112 bands, k·p interpolation between the k-points, spin-polarised): 7.3 min on 4 vCPUs (Intel Xeon)."]}}